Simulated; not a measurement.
{"reaction": "Sn(NHtBu)4 → Sn(NHtBu)3 + NHtBu", "what": "Loss of NHtBu from tetrakis(tert-butylamido)tin as a radical, in the gas", "ligands": {"NHtBu": "tert-butylamido"}, "about": "Each species is calculated as one uncharged molecule in vacuum, in its lowest form found, whatever its form in a real solid, liquid or vapour. Molecules are chosen to fill series, and some have never been made.", "series": ["Loss of NHtBu from M(NHtBu)4 as a radical, in the gas", "Loss of X from SnX4 as a radical, in the gas", "Loss of NHtBu from Sn(NHtBu)Z3 as a radical, in the gas"], "method": {"program": "The DFT code, in Gaussian basis sets, with all electrons and scalar relativity (X2C).", "structures": "Shapes, conformers and spins were searched with the learned potential OrbMol-v2. The lowest few of each spin were then relaxed in PBE0-D3(BJ), which also gave the harmonic vibrations. That used x2c-TZVPPall on C and H, and the energies' basis on other atoms.", "energies": "Single points on those structures, each with a search for lower electronic states, in x2c-TZVPPall (quadruple zeta from K on) with added diffuse functions, and with no counterpoise correction. Open shells are unrestricted, and so is a singlet where that lowers it. Each species has the spin that is lowest in ωB97M-V, which is the main method. ωB97M(2) is a double hybrid.", "thermal_terms": "An ideal gas at 1 bar, of rigid rotors with PBE0-D3(BJ)'s unscaled harmonic vibrations. The entropy of modes under about 100 cm⁻¹ is damped by Grimme's formula. Only one conformer counts, so entropies and free energies of floppy molecules are rough. All the methods share these terms, and the spin–orbit shift.", "charges_and_bond_orders": "Intrinsic charges and spin populations come from the DFT code's own form of intrinsic atomic orbitals, and bond orders are Wiberg–Mayer indices in similar orbitals.", "spin_orbit_coupling": "Its shift is that of self-consistent two-component PBE0, in a triple-zeta basis with spin–orbit core potentials on heavy atoms. A light degenerate radical has its first-order lowering instead, and a free F, Cl or Br atom has its hydride's shift plus that lowering (an atom's from the DFT code's built-in PBE atom)."}, "check_against_measurements": "This reaction counts as unchecked, as the check had too few cases like it. On 36 measured main-group bond enthalpies (nearly all to H, halogens or alkyls, and none of them to Ga or In), ωB97M-V is off by a mean of 10 kJ/mol (3.1%), and passes the marks that were set beforehand.", "check_of_the_search": "Of 139 random reactions that were searched again, with 2.5 times the effort and other random starts, 0 of 263 species and 2 of 32 saddles came out over 4 kJ/mol lower. The largest fall in a barrier was 41 kJ/mol (13%). The reaction enthalpies moved by a mean of 0.1 kJ/mol (0.04%). That leaves out 1 whose repeat hadn't ended.", "products_less_reactants": {"enthalpy_at_298_K_kJ_per_mol": {"ωB97M-V": 278.9, "PBE0-D3(BJ)": 254.4, "r²SCAN-D4": 228.9, "ωB97M(2)": 280.9}, "agreement": "The 4 values agree on its sign. They span 52 kJ/mol, or 19% of ωB97M-V's.", "its_parts_kJ_per_mol": {"ωB97M-V electronic energy": 291.7, "spin–orbit shift": -0.2, "PBE0-D3(BJ) zero-point energy": -13.8, "heating to 298 K": 1.2}, "PBE0-D3(BJ)_entropy_at_298_K_J_per_mol_K": 210, "ωB97M-V_Gibbs_energy_at_1_bar_kJ_per_mol": {"298 K": 216, "500 K": 172, "700 K": 127}, "D3(BJ)_dispersion's_part_of_PBE0's_value_kJ_per_mol": 35.4}, "the_broken_bond_in_PBE0-D3(BJ)": {"ligand": "NHtBu", "distances_Å": {"Sn–N": 2.032}, "bond_order": 0.8, "relaxed_force_constant_N_per_m": 253, "ligand's_intrinsic_charge_e": -0.36, "ligand's_Bader_charge_e": -0.54, "electronic_energy_to_part_the_unrelaxed_fragments_kJ_per_mol": 300, "their_relaxation_afterwards_kJ_per_mol": {"the rest": -30, "the ligand": -5}}, "ceilings_on_the_rate": {"method": "A rough ceiling, as no path was searched: the equilibrium constant, times the rate at which the two products would rejoin if every collision of hard spheres 5 Å across did so, and at most kT/h. A barrier to rejoining, a change of spin or the need to line up makes the real rate lower, perhaps by powers of ten. It's the forward rate alone, in the high-pressure limit, so a small molecule at a reactor's pressure can be far slower, and a surface far faster. The rates aren't checked against measurements, and an error of 10 kJ/mol changes one 8-fold at 300 °C. The methods share their entropies, whose error can be tenfold too, and isn't in the spread.", "200 °C": {"log10_of_the_rate_per_s": {"ωB97M-V": -9.9, "PBE0-D3(BJ)": -7.2, "r²SCAN-D4": -4.4, "ωB97M(2)": -10.1}, "spread_across_methods_in_powers_of_ten": 5.7, "in_ωB97M-V": {"set_by": "the products' parting", "ΔH_kJ_per_mol": 277, "log10_of_the_prefactor_of_exp(−ΔH/RT)_per_s": 20.7}}, "300 °C": {"log10_of_the_rate_per_s": {"ωB97M-V": -4.5, "PBE0-D3(BJ)": -2.3, "r²SCAN-D4": 0.0, "ωB97M(2)": -4.7}, "spread_across_methods_in_powers_of_ten": 4.7, "in_ωB97M-V": {"set_by": "the products' parting", "ΔH_kJ_per_mol": 276, "log10_of_the_prefactor_of_exp(−ΔH/RT)_per_s": 20.7}}, "400 °C": {"log10_of_the_rate_per_s": {"ωB97M-V": -0.7, "PBE0-D3(BJ)": 1.2, "r²SCAN-D4": 3.1, "ωB97M(2)": -0.9}, "spread_across_methods_in_powers_of_ten": 4.0, "in_ωB97M-V": {"set_by": "the products' parting", "ΔH_kJ_per_mol": 275, "log10_of_the_prefactor_of_exp(−ΔH/RT)_per_s": 20.6}}}, "species": [{"species": "Sn(NHtBu)4", "name": "tetrakis(tert-butylamido)tin", "formula": "C16H40N4Sn", "spin": "singlet", "starts_relaxed": {"by the learned potential": 48, "by DFT, until clearly higher": 2}, "in_PBE0-D3(BJ)": {"bonds_to_the_centre": [{"ligand": "NHtBu", "count": 3, "distances_Å": {"Sn–N": 2.031}, "bond_order": 0.78, "relaxed_force_constant_N_per_m": 245, "ligand's_intrinsic_charge_e": -0.37}, {"ligand": "NHtBu", "count": 1, "distances_Å": {"Sn–N": 2.021}, "bond_order": 0.82, "relaxed_force_constant_N_per_m": 265, "ligand's_intrinsic_charge_e": -0.36}], "angles_degrees": {"N–Sn–N": [103, 105, 110, 114]}, "centre's_charge_e": {"intrinsic": 1.46, "Bader": 2.17}, "dipole_moment_D": 1.02, "highest_filled_level_eV": -6.15, "orbital_gap_eV": 5.76, "zero_point_energy_kJ_per_mol": 1448.7, "entropy_at_298_K_J_per_mol_K": 774, "strongest_harmonic_infrared_bands_[cm⁻¹,km/mol]": [[1251, 345], [1258, 150], [3035, 193], [3116, 307], [3129, 171]], "atoms_Å": "Sn 0.000 0.000 0.000; C 1.084 -3.658 -0.032; C -0.256 -3.086 -0.498; C -0.821 -3.977 -1.603; C -1.232 -3.055 0.671; N -0.109 -1.739 -1.044; H 1.506 -3.052 0.773; H 1.803 -3.669 -0.856; H 0.978 -4.681 0.336; H -0.146 -3.999 -2.463; H -0.953 -5.004 -1.254; H -1.786 -3.594 -1.939; H -2.203 -2.676 0.350; H -1.372 -4.059 1.074; H -0.863 -2.418 1.480; H 0.511 -1.743 -1.842; C 1.318 -0.030 4.178; C 1.122 0.652 2.826; C 2.436 1.302 2.391; C 0.048 1.722 2.952; N 0.665 -0.373 1.883; H 2.078 -0.814 4.107; H 0.386 -0.489 4.509; H 1.647 0.686 4.934; H 3.221 0.547 2.293; H 2.312 1.797 1.426; H 2.773 2.043 3.121; H -0.893 1.281 3.289; H 0.349 2.481 3.676; H -0.131 2.224 1.998; H 1.315 -1.148 1.878; C 1.860 0.662 -3.261; C 2.264 1.113 -1.855; C 3.059 2.413 -1.961; C 3.139 0.048 -1.206; N 1.104 1.362 -1.009; H 1.291 -0.270 -3.225; H 1.228 1.417 -3.735; H 2.733 0.502 -3.899; H 3.946 2.288 -2.587; H 3.373 2.744 -0.969; H 2.445 3.202 -2.402; H 4.034 -0.131 -1.804; H 3.448 0.362 -0.208; H 2.608 -0.904 -1.116; H 0.518 2.091 -1.393; C -3.532 -0.398 -0.942; C -2.851 0.960 -0.762; C -3.881 1.985 -0.295; C -2.268 1.404 -2.096; N -1.783 0.923 0.235; H -4.358 -0.338 -1.656; H -3.935 -0.751 0.011; H -2.812 -1.134 -1.306; H -4.702 2.072 -1.009; H -3.413 2.964 -0.174; H -4.305 1.690 0.669; H -1.527 0.687 -2.462; H -1.792 2.382 -2.000; H -3.052 1.477 -2.852; H -2.160 0.741 1.156"}}, {"species": "Sn(NHtBu)3", "name": "tris(tert-butylamido)tin", "formula": "C12H30N3Sn", "spin": "doublet", "⟨S²⟩_in_ωB97M-V": 0.759, "starts_relaxed": {"by the learned potential": 48, "by DFT, until clearly higher": 1}, "in_PBE0-D3(BJ)": {"bonds_to_the_centre": [{"ligand": "NHtBu", "count": 3, "distances_Å": {"Sn–N": 2.058}, "bond_order": 0.87, "relaxed_force_constant_N_per_m": 216, "ligand's_intrinsic_charge_e": -0.31}], "angles_degrees": {"N–Sn–N": [100]}, "centre's_charge_e": {"intrinsic": 0.93, "Bader": 1.46}, "centre's_intrinsic_spin_population": 0.45, "dipole_moment_D": 1.01, "highest_filled_level_eV": -5.18, "orbital_gap_eV": 2.42, "zero_point_energy_kJ_per_mol": 1083.0, "entropy_at_298_K_J_per_mol_K": 653, "strongest_harmonic_infrared_bands_[cm⁻¹,km/mol]": [[1251, 373], [3031, 151], [3109, 189], [3116, 175], [3133, 174]], "atoms_Å": "Sn 0.000 0.000 0.000; C -0.347 -2.848 -3.340; C 0.022 -2.468 -1.906; C 1.439 -2.962 -1.603; C -0.961 -3.119 -0.942; N -0.092 -1.021 -1.785; H -0.296 -3.930 -3.485; H -1.357 -2.509 -3.572; H 0.340 -2.381 -4.049; H 1.713 -2.716 -0.574; H 2.161 -2.483 -2.269; H 1.525 -4.044 -1.732; H -0.718 -2.870 0.095; H -0.934 -4.206 -1.034; H -1.978 -2.778 -1.146; H 0.506 -0.560 -2.464; C 2.390 2.595 0.985; C 2.072 2.282 -0.479; C 3.020 1.204 -0.987; C 2.251 3.549 -1.315; N 0.701 1.821 -0.656; H 1.699 3.348 1.373; H 3.408 2.975 1.104; H 2.285 1.695 1.596; H 2.808 0.969 -2.031; H 4.058 1.531 -0.908; H 2.919 0.284 -0.402; H 2.035 3.343 -2.364; H 3.271 3.931 -1.233; H 1.570 4.332 -0.974; H 0.045 2.547 -0.386; C -1.797 1.678 2.345; C -2.616 0.659 1.565; C -4.020 1.214 1.325; C -2.719 -0.639 2.370; N -1.991 0.450 0.266; H -2.259 1.892 3.311; H -0.786 1.306 2.539; H -1.715 2.612 1.785; H -4.621 0.501 0.755; H -4.533 1.406 2.270; H -3.966 2.143 0.757; H -3.222 -0.481 3.327; H -1.722 -1.041 2.568; H -3.280 -1.392 1.811; H -2.553 -0.175 -0.302"}}, {"species": "NHtBu", "name": "tert-butylaminyl radical", "formula": "C4H10N", "smiles": "CC(C)(C)[NH]", "spin": "doublet", "⟨S²⟩_in_ωB97M-V": 0.754}], "run_times": ["search over shapes, conformers and spins, with the learned potential OrbMol-v2, 3 runs (15 to 61 atoms): 44 to 1,044 s each on 4 vCPUs (AMD EPYC).", "PBE0-D3(BJ) relaxations and vibrations, in the DFT code (61 atoms): 870 s on 32 vCPUs (AMD EPYC).", "single points in four functionals, with PBE0's charges and bond orders, in the DFT code (61 atoms): 514 s on 32 vCPUs (AMD EPYC).", "PBE0-D3(BJ) relaxations and vibrations, in the DFT code (46 atoms): 5,142 s on 16 vCPUs (AMD EPYC).", "single points in four functionals, with PBE0's charges and bond orders, in the DFT code (46 atoms): 382 s on 16 vCPUs (AMD EPYC).", "PBE0-D3(BJ) relaxations and vibrations, in the DFT code (15 atoms): 48 s on 4 vCPUs (AMD EPYC).", "single points in four functionals, with PBE0's charges and bond orders, in the DFT code (15 atoms): 65 s on 4 vCPUs (AMD EPYC).", "PBE0 single points without and with spin–orbit coupling, in the DFT code (61 atoms): 37 s on 32 vCPUs (AMD EPYC).", "PBE0 single points without and with spin–orbit coupling, in the DFT code (46 atoms): 381 s on 16 vCPUs (AMD EPYC).", "PBE0 single points without and with spin–orbit coupling, in the DFT code (15 atoms): 109 s on 4 vCPUs (AMD EPYC).", "PBE0-D3(BJ) single points of the two unrelaxed fragments, in the DFT code (46 atoms): 29 s on 16 vCPUs (AMD EPYC)."]}